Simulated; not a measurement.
{"formula": "Cs2Ni(SO4)2·6H2O", "space_group": "P2_1/c", "property": "dielectric response", "method": {"name": "r²SCAN+U (U = 2.4 eV on Ni) finite displacements for the vibrations and the Born charges, by forces and Berry phases, and HSE06 perturbation theory for the electronic permittivity, at 0 K, in its magnetic order", "program": "dft", "known_error": "In our tests of this method on magnetic insulators in which HSE06 gave a value, most of them with a U, the electronic permittivity was typically 5% from the measured one (12 crystals, whose mean errors reached 10%), and the static one typically 7% (15, many measured at room temperature, whose mean errors reached 21%), but no tested crystal was molecular or hydrogen-bonded."}, "notes": ["Perturbation theory here doesn't take r²SCAN with spin, so the electronic permittivity is HSE06's, on the same structure.", "Harmonic stretches of bonds to H lie several per cent above the real ones.", "Any group that turns in the real crystal, and would add to the static permittivity, is held here in one orientation.", "The indices and the reflectance, at normal incidence, hold well below the gap and above the vibrations, and the polarisability is by Clausius and Mossotti's relation. A single permittivity is a mean over directions, and the single index and the reflectance follow from the mean electronic permittivity. The principal indices are listed lowest first, and the birefringence is their spread.", "Tensors have x along a and y in the plane of a and b, and a Born tensor is that of the atom at its site's listed position, with a row for each direction of the field. An element's sites are numbered in the structure's order.", "The listed frequencies are harmonic, at Γ and transverse, with each degenerate set given once. Stability away from Γ wasn't calculated.", "The remaining notes are on the crystal's structure and ground state.", "In our tests on oxides of divalent Mn or Ni, the gap in r²SCAN with a U was mostly too narrow, by up to 1.8 eV.", "r²SCAN+U can choose the wrong magnetic order, or give one to a crystal that really has none."], "caution": "The crystal's structure or ground state is in some doubt; see the notes after the results.", "structure": {"cell": {"a": 6.362, "b": 12.742, "c": 9.227, "beta": 106.95}, "sites": [["Cs", "4e", 0.3545, 0.1452, 0.6304], ["Ni", "2a", 0, 0, 0], ["H", "4e", 0.015, 0.681, 0.6491], ["H", "4e", 0.0735, 0.5942, 0.7744], ["H", "4e", 0.0845, 0.1282, 0.2347], ["H", "4e", 0.3145, 0.0976, 0.2079], ["H", "4e", 0.3078, 0.6384, 0.5234], ["H", "4e", 0.333, 0.5581, 0.404], ["S", "4e", 0.2588, 0.6456, 0.1037], ["O", "4e", 0.0122, 0.1071, 0.8313], ["O", "4e", 0.0586, 0.6825, 0.1412], ["O", "4e", 0.158, 0.1112, 0.158], ["O", "4e", 0.1978, 0.5782, 0.9675], ["O", "4e", 0.2942, 0.563, 0.499], ["O", "4e", 0.3864, 0.7374, 0.0786], ["O", "4e", 0.3984, 0.5836, 0.2331]], "relaxed_in": "r²SCAN+U (U = 2.4 eV on Ni)", "starting_structure": "a measured one from the Crystallography Open Database"}, "values": {"static_permittivity": 4.95, "electronic_permittivity": 2.26, "ionic_permittivity": 2.69, "refractive_index": 1.5, "principal_refractive_indices": [1.499, 1.505, 1.508], "birefringence": 0.009, "reflectance_below_the_gap": 0.041, "electronic_polarisability_Å3_per_formula_unit": 25.3, "static_permittivity_tensor": [[5.26, 0, -0.2], [0, 4.79, 0], [-0.2, 0, 4.81]], "electronic_permittivity_tensor": [[2.25, 0, -0.01], [0, 2.27, 0], [-0.01, 0, 2.27]], "born_charges_e": [{"site": "Cs", "mean": 1.31, "tensor": [[1.34, 0.09, 0.06], [0.06, 1.35, 0.06], [0.02, 0.04, 1.25]]}, {"site": "Ni", "mean": 1.96, "tensor": [[1.75, -0.13, 0.05], [-0.19, 2.07, -0.02], [0, 0, 2.06]]}, {"site": "H1", "mean": 0.6, "tensor": [[0.39, 0.28, -0.05], [0.16, 1.11, -0.17], [-0.04, -0.16, 0.3]]}, {"site": "H2", "mean": 0.63, "tensor": [[0.39, -0.02, 0.06], [0.01, 0.27, 0], [0.13, -0.16, 1.23]]}, {"site": "H3", "mean": 0.59, "tensor": [[0.82, -0.22, -0.43], [-0.18, 0.4, 0.11], [-0.38, 0.11, 0.56]]}, {"site": "H4", "mean": 0.63, "tensor": [[1.15, -0.07, 0.31], [0.08, 0.36, 0.01], [0.41, -0.06, 0.39]]}, {"site": "H5", "mean": 0.64, "tensor": [[0.27, 0.04, 0.04], [0.07, 1.21, 0.32], [0.05, 0.32, 0.44]]}, {"site": "H6", "mean": 0.61, "tensor": [[0.52, -0.05, -0.31], [0.01, 0.32, -0.14], [-0.35, -0.06, 1.0]]}, {"site": "S", "mean": 3.39, "tensor": [[3.42, -0.12, 0], [-0.01, 3.38, 0], [0, 0.11, 3.36]]}, {"site": "O1", "mean": -1.11, "tensor": [[-0.82, 0.06, 0.13], [0.02, -1.19, 0.08], [0.1, 0.02, -1.32]]}, {"site": "O2", "mean": -1.55, "tensor": [[-2.22, 0.41, 0.33], [0.37, -1.32, -0.07], [0.33, -0.1, -1.1]]}, {"site": "O3", "mean": -1.09, "tensor": [[-1.31, 0.03, -0.04], [-0.07, -0.99, -0.22], [-0.1, -0.18, -0.97]]}, {"site": "O4", "mean": -1.47, "tensor": [[-1.0, 0.03, -0.03], [0, -1.33, -0.52], [-0.07, -0.55, -2.08]]}, {"site": "O5", "mean": -1.09, "tensor": [[-1.05, -0.1, 0.11], [-0.17, -1.15, -0.08], [0.15, -0.18, -1.08]]}, {"site": "O6", "mean": -1.49, "tensor": [[-1.38, -0.5, 0.12], [-0.5, -2.05, 0.13], [0.14, 0.17, -1.05]]}, {"site": "O7", "mean": -1.58, "tensor": [[-1.4, 0.2, -0.34], [0.23, -1.4, 0.53], [-0.37, 0.5, -1.94]]}], "infrared_active_frequencies_cm-1": [31, 41, 46, 56, 63, 70, 75, 83, 85, 91, 103, 107, 119, 126, 128, 137, 141, 150, 155, 155, 160, 186, 186, 190, 192, 214, 216, 249, 253, 256, 258, 261, 273, 367, 370, 381, 383, 412, 415, 434, 438, 456, 461, 558, 560, 595, 596, 609, 613, 615, 620, 641, 641, 667, 671, 754, 760, 810, 811, 827, 838, 849, 850, 896, 909, 914, 923, 977, 977, 1070, 1075, 1098, 1112, 1126, 1128, 1637, 1638, 1672, 1673, 1688, 1688, 3348, 3350, 3359, 3360, 3378, 3385, 3393, 3404, 3453, 3456, 3465, 3476], "permittivity_that_each_adds": [0.01, 0.01, 0.0, 0.03, 0.05, 0.03, 0.28, 0.03, 0.13, 0.04, 0.14, 0.12, 0.1, 0.14, 0.04, 0.07, 0.17, 0.05, 0.27, 0.0, 0.03, 0.01, 0.03, 0.07, 0.02, 0.02, 0.01, 0.0, 0.06, 0.0, 0.02, 0.05, 0.02, 0.0, 0.01, 0.0, 0.02, 0.02, 0.0, 0.0, 0.0, 0.0, 0.01, 0.01, 0.02, 0.01, 0.0, 0.0, 0.0, 0.01, 0.01, 0.02, 0.03, 0.0, 0.03, 0.04, 0.01, 0.03, 0.0, 0.0, 0.02, 0.01, 0.0, 0.0, 0.0, 0.0, 0.01, 0.0, 0.0, 0.01, 0.06, 0.06, 0.04, 0.03, 0.02, 0.0, 0.0, 0.0, 0.0, 0.0, 0.0, 0.01, 0.0, 0.0, 0.01, 0.01, 0.0, 0.01, 0.01, 0.01, 0.0, 0.01, 0.0], "other_optical_frequencies_cm-1": [33, 43, 45, 50, 56, 60, 79, 87, 92, 98, 109, 111, 117, 123, 125, 129, 135, 142, 149, 151, 173, 174, 177, 182, 237, 242, 246, 254, 266, 275, 317, 319, 332, 346, 399, 402, 438, 442, 454, 467, 585, 593, 599, 601, 609, 616, 618, 619, 646, 647, 657, 660, 751, 761, 815, 815, 832, 838, 844, 845, 893, 902, 908, 910, 977, 978, 1070, 1071, 1090, 1113, 1132, 1158, 1638, 1640, 1673, 1675, 1687, 1690, 3350, 3355, 3356, 3361, 3385, 3397, 3399, 3436, 3452, 3453, 3475, 3487], "highest_polar_longitudinal_frequency_cm-1": 3508}, "measured": ["Measured: refractive index 1.5104 (single crystal, at 656 nm, middle principal value).", "Measured: refractive index 1.5129 (at 589 nm, middle principal value, 298 K).", "Measured: refractive index 1.5162 (at 589 nm, greatest principal value, 298 K).", "Measured: size of the birefringence 0.0075 (monoclinic Tutton's salt, single crystal, at 589 nm)."], "ground_state": {"method": "r²SCAN+U", "program": "dft", "energy_above_hull_meV_per_atom": 0, "magnetic_order": "ferromagnetic", "kind_of_order_is_decided_in_this_method": false}, "notes_on_the_results": {"notes": ["Of the 2.69 that the ions add to the mean permittivity, 0.28 comes from the vibration at 75 cm⁻¹ (kinetic energy 52% Cs, 28% O and 15% Ni) and 0.27 from that at 155 cm⁻¹ (61% O and 29% Ni). The polar vibrations' mean frequency, weighted by what each adds and taken over inverse squares, is 124 cm⁻¹. That leaves out those under 63 cm⁻¹, which together add only 0.05.", "The lowest optical vibration's kinetic energy is 51% Cs and 30% O, and the highest one's 94% H.", "The structure's symmetry forbids piezoelectricity.", "For comparison, the crystal was relaxed again and calculated wholly in PBEsol, with a U of 6.2 eV on Ni. Its volume there is 1.3% smaller. Its gap on the k-mesh is then 4.74 eV. That gives a mean electronic permittivity of 2.44 and a static one of 5.36, with the lowest vibration at 34 cm⁻¹. That relaxation, and any run in PBEsol with phonons or Berry phases, count in this record's times, but not in its values.", "The remaining notes are on the crystal's structure and ground state.", "The magnetic order is undecided, since the lowest states are too close to rank with confidence."]}, "run_times": {"this_property": ["r²SCAN+U finite-difference Γ-point phonons with their ground state (62 atoms, 12 k-points, spin-polarised): 39 min on 16 vCPUs (Intel Xeon).", "r²SCAN+U single point with Berry-phase polarisation, 94 runs (62 atoms, 24 k-points, spin-polarised): 31 s to 2.6 min each on 16 vCPUs, summing to 2.4 h.", "HSE06 single point (62 atoms, 6 k-points, spin-polarised): 43 s on 16 vCPUs (AMD EPYC).", "HSE06 DFPT permittivity and Born charges with their ground state (62 atoms, 6 k-points, further k-points of its own for the field's response, spin-polarised): 12 min on 32 vCPUs (Intel Xeon).", "PBEsol+U single point, 2 runs (62 atoms, spin-polarised): 12 s (12 k-points) and 77 s (63 k-points) on 16 vCPUs (Intel Xeon).", "PBEsol+U relaxation (62 atoms, 12 k-points, spin-polarised, 6 steps): 14 s on 16 vCPUs (AMD EPYC).", "PBEsol+U single point with band energies, 2 runs (62 atoms, 63 k-points, spin-polarised): 87 s (bands at 33 k-points) and 2.6 min (bands at 70 k-points) on 16 vCPUs (Intel Xeon).", "PBEsol+U DFPT Γ-point phonons, permittivity and Born charges with their ground state (62 atoms, 12 k-points, further k-points of its own for the field's response, spin-polarised): 9.1 min on 16 vCPUs (Intel Xeon).", "Together these used 60 vCPU-hours."]}}